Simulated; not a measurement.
{"formula": "Fe2VSi", "space_group": "Fm-3m", "property": "surface energy and work function", "of": {"face": "(1 1 0)", "termination": "Fe2VSi, with Fe2VSi at 2.01 Å beneath it as cut"}, "method": {"name": "r²SCAN on a slab", "program": "dft", "known_error": "In our r²SCAN tests on four faces of Fe and Ni, work functions were 0.25 to 1.0 eV too low, and Fe's mean surface energy matched measurement; other magnets' are untested."}, "notes": ["The slab was started in the crystal's magnetic order, and no other was tried at the face.", "The surface stress is rough: in our test on one face of a metal, it went from 0.8 to 1.9 N/m with the mesh and the thickness.", "The moments are sizes, for each element's outermost atoms, however deep those lie. Each is within a sphere whose radius is about 0.4 of its atom's shortest bond, so a change in that bond at the face changes the value by that alone.", "The cut breaks 18.1 Fe–Fe (2.85 Å), 18.1 Fe–Si (2.44 Å), 18.1 Fe–V (2.44 Å) and 18.1 V–Si (2.85 Å) bonds per nm², for the two new faces together.", "The slab is bare and stoichiometric. A learned potential (PET-OMat) chose its cut and starting positions, from which r²SCAN relaxed it. A reconstruction may have been missed, and no other thickness was tried.", "The remaining notes are on the crystal's structure and ground state.", "r²SCAN can give a metal moments that are too large, or that the real one lacks, and can choose the wrong order."], "caution": "The crystal's structure or ground state is in some doubt; see the notes after the results.", "values": {"surface_energy_J_per_m2": 2.39, "work_function_eV": 4.63, "tensile_surface_stress_averaged_over_directions_N_per_m": 1.9, "outer_atoms_move_out_from_slab_middle_A": {"Fe": 0.03, "Si": 0.0, "V": -0.06}, "moment_within_spheres_of_topmost_atoms_μB": {"Fe": 2.2}, "their_moment_within_spheres_in_the_crystal_μB": {"Fe": 1.45}}, "structure": {"cell": {"a": 5.629}, "sites": [["Fe", "8c", 0.25, 0.25, 0.25], ["V", "4a", 0, 0, 0], ["Si", "4b", 0.5, 0.5, 0.5]], "relaxed_in": "r²SCAN", "starting_structure": "a calculated one from the Materials Project", "slab": {"atoms": 24, "thickness_A": 12.1, "surface_cell": {"a": 4.03, "b": 5.5, "gamma": 90.0}}}, "ground_state": {"method": "r²SCAN", "program": "dft", "energy_above_hull_meV_per_atom": 0, "magnetic_order": "antiferromagnetic"}, "notes_on_the_results": {"notes": ["The remaining notes are on the crystal's structure and ground state.", "In its magnetic order, a distortion strains the crystal by up to 2.4%, which is averaged out in the structure that is given."]}, "run_times": {"this_property": ["The learned potential PET-OMat, first guess at the structure, which DFT may not use (8 atoms): 10 s on 4 vCPUs (AMD EPYC).", "The learned potential PET-OMat, screening and relaxations of candidate slabs, 3 runs (at most 96 atoms): from 47 s (1 face) to 76 s (7 faces) on 16 vCPUs, summing to 2.9 min.", "r²SCAN relaxation in a fixed cell, 6 runs (spin-polarised, cell with vacuum): from 17 s (16 atoms, 81 k-points, 5 steps) to 5.9 min (64 atoms, 27 k-points, 8 steps) on 16 vCPUs (AMD EPYC), summing to 13 min.", "r²SCAN single point, 11 runs (spin-polarised): from 21 s (8 atoms, 2,352 k-points) to 3.9 min (64 atoms, 56 k-points, cell with vacuum) on 16 vCPUs (AMD EPYC), summing to 16 min.", "Together these used 8.4 vCPU-hours.", "These runs were for 6 cuts of its faces together."]}}